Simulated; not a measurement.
{"formula": "VPd14Ga", "space_group": "P4/mmm", "property": "magnetocrystalline anisotropy and orbital moments", "method": {"name": "r²SCAN with spin–orbit coupling, in the projected form, by second variation, summed by tetrahedra", "program": "dft", "known_error": "On 20 ferromagnetic metals in our tests, given their measured structures and orders, it had the measured easy direction for 16 and the anisotropy constant within a factor of two for 10, but another order can reverse its sign. r²SCAN has no unique form for spins that can tilt. On 60 random magnets with small cells, in the DFT code but with smearing, older PAW data and coarser k-meshes, the spin–orbit part in its multicollinear form, which we trust less, differed from the projected form's by a median of 21%, and had the other sign for 6. In the projected form, second variation came within 10% of self-consistent runs for 56 of the 58 of those that had both."}, "notes": ["The anisotropy is for 0 K, and includes the dipolar energy. We haven't tested the orbital moments against measurements.", "An element's sites are numbered as they come in the structure.", "The remaining notes are on the crystal's structure and ground state.", "r²SCAN can give a metal moments that are too large, or that the real one lacks, and can choose the wrong order."], "caution": "Some of these results are doubtful; see the notes after them.", "structure": {"cell": {"a": 5.514, "c": 7.756}, "sites": [["V", "1a", 0, 0, 0], ["Pd", "1b", 0, 0, 0.5], ["Pd", "1d", 0.5, 0.5, 0.5], ["Pd", "2e", 0, 0.5, 0.5], ["Pd", "2f", 0, 0.5, 0], ["Pd", "8r", 0.2489, 0.2489, 0.2421], ["Ga", "1c", 0.5, 0.5, 0]], "relaxed_in": "r²SCAN", "starting_structure": "a calculated one from the Alexandria database"}, "values": {"anisotropy_constant_MJ_per_m3": -0.069, "anisotropy_energy_meV_per_magnetic_atom": -0.1, "easy_plane_at_right_angles_to": "c", "direction_is_clear_of_the_k_point_error": true, "orbital_moments_μB": {"spins along c": {"V": 0.004, "Pd1": 0.012, "Pd2": 0.01, "Pd3": 0.014, "Pd4": 0.016, "Pd5": 0.014}, "spins along a": {"V": 0.015, "Pd1": 0.012, "Pd2": 0.009, "Pd3": 0.014, "Pd4": 0.014, "Pd5": 0.012}}}, "ground_state": {"method": "r²SCAN", "program": "dft", "energy_above_hull_meV_per_atom": 29, "magnetic_order": "ferromagnetic"}, "notes_on_the_results": {"notes": ["Spin–orbit coupling is added to the collinear state by second variation. In r²SCAN the spin moments within atomic spheres are V 1.59, Pd1 0.07, Pd2 −0.10, Pd3 −0.12, Pd4 −0.10, Pd5 −0.08 μB.", "The spins lie in the plane at right angles to c. Along c they cost 0.102 meV per magnetic atom more, so K = −0.069 MJ/m³, to within about 0.034 from the k-points and how they are summed.", "In meV per magnetic atom, the energy along a less that along c is made of −0.005 from spin–orbit coupling in second variation with smearing, −0.095 from removing the smearing and −0.002 from the dipolar fields between the atoms (without a sample's shape). Half the change in each element's spin–orbit energy is V +0.014, Pd −0.033, Ga +0.003. That splits what two elements cause together equally between them, and would add up to the first part if second order were exact. Here the shares add up to −0.016, which is far from it, so they are at best a rough guide to which element causes the anisotropy.", "Orbital moments are means over a site's atoms, projected on orthogonalised (Löwdin) atomic orbitals, in second variation, and positive where parallel to the atom's spin.", "The elements' parts add up to far more than the first part, as second order isn't enough, so second variation may be far off a self-consistent result.", "The dipolar part is summed over the spin density of the run without spin–orbit coupling. It leaves out each atom's field on itself, taking an atom to be all the points that lie nearest to it.", "In its projected form, r²SCAN sees the spin density only along the direction that is being tested, so a tilt of the spins away from that direction has no exchange field.", "By the DFT code's own check, second variation's spin–orbit part may be off even in sign, through terms of higher order in the coupling or too coarse a k-mesh.", "The finest k-mesh has 1,960 points. The directions' energies are summed on it by tetrahedra, which have no smearing but converge more slowly with the k-mesh. The density, the spin and orbital moments and the elements' shares have a Gaussian smearing of 0.1 eV. The PAW data and the cutoff, of 429 eV, are the defaults of the DFT code."]}, "run_times": {"this_property": ["r²SCAN single point (16 atoms, 245 k-points, spin-polarised): 33 s on 8 vCPUs (Intel Xeon).", "NumPy and SciPy, dipolar sum over the spin density: 6 s on 8 vCPUs (Intel Xeon).", "r²SCAN single point with force-theorem magnetic anisotropy, continued from the converged state (16 atoms, 245 k-points, 1,960-point k-mesh for the non-self-consistent bands, spin-polarised): 4.1 min on 8 vCPUs (Intel Xeon).", "Together these used 38 vCPU-minutes."]}}